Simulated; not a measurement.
{"formula": "LiTbGe", "space_group": "P-62m", "property": "plasma frequency and Fermi velocity", "method": {"name": "r²SCAN", "program": "Our DFT code and BoltzTraP2 26.3.1", "known_error": "In our tests on 28 metals, its plasma frequencies missed the measured ones by 13% in the median and were mostly too high, most of all in the magnets Fe and FeSn, at 1.7 and 2.6 times the measured."}, "notes": ["BoltzTraP2 interpolated the bands from 4123 irreducible k-points. The sums over the Fermi surface are at 300 K, without spin–orbit coupling. The plasma frequency is Drude's, unscreened. All electrons are taken to have one mean free path λ, which isn't calculated. Correlations that make electrons heavier are left out.", "The remaining notes are on the crystal's structure and ground state.", "Tb is calculated as trivalent, with its 4f electrons held in the core, so their moment and levels are left out. Its PAW file is pslibrary's, regenerated with an added f projector that was set by agreement with VASP."], "caution": "Some of these results are doubtful; see the notes after them.", "structure": {"cell": {"a": 7.089, "c": 4.245}, "sites": [["Li", "3f", 0.2328, 0, 0], ["Tb", "3g", 0.5782, 0, 0.5], ["Ge", "1b", 0, 0, 0.5], ["Ge", "2c", "1/3", "2/3", 0]], "relaxed_in": "r²SCAN", "starting_structure": "a calculated one from the Materials Project"}, "values": {"plasma_frequency_eV": 0.76, "rms_fermi_velocity_1e5_m_per_s": 3.68, "resistivity_times_mean_free_path_1e-16_ohm_m2": 368, "lowest_plasma_frequency_eV": 0.5, "highest_plasma_frequency_eV": 1.1, "resistivity_times_mean_free_path_along_best_axis_1e-16_ohm_m2": 204, "resistivity_times_mean_free_path_along_worst_axis_1e-16_ohm_m2": 618}, "ground_state": {"method": "r²SCAN", "program": "our DFT code", "energy_above_hull_meV_per_atom": 0, "magnetic_order_without_4f_moments": "none"}, "notes_on_the_results": {"notes": ["The plasma frequency is 0.50 eV in the ab plane and 1.10 along c, with a root mean square of 0.76. On their own k-mesh, these sums have 0.033 states per eV and atom at the Fermi level.", "The resistivity times λ is 618 × 10⁻¹⁶ Ω m² in the ab plane and 204 along c, with a harmonic mean of 368.", "In this method it has few carriers, whose number rests on a slight overlap of the bands, so these figures are only rough.", "The remaining notes are on the crystal's structure and ground state.", "The ground state's bands, in r²SCAN, touch or overlap only slightly, and that functional can close a real gap."]}, "run_times": {"this_property": ["Our DFT code, r²SCAN single point with band energies (9 atoms, 324 k-points, bands at 48 k-points): 16 s on 4 vCPUs (AMD EPYC).", "Our DFT code, r²SCAN single point with band energies, 11 runs (9 atoms, 324 k-points): from 8 s (bands at 126 k-points) to 50 s (bands at 2,062 k-points) on 16 vCPUs, summing to 4.3 min.", "BoltzTraP2, band interpolation and Boltzmann transport, 5 runs (9 atoms, 5 bands): from 2 s (252 irreducible k-points) to 19 s (1,540 irreducible k-points) on 4 vCPUs (AMD EPYC), summing to 35 s.", "BoltzTraP2, band interpolation and Boltzmann transport (9 atoms, 5 bands, 4,123 irreducible k-points): 1.7 min on 32 vCPUs (AMD EPYC).", "Together these used 2.1 vCPU-hours."]}}